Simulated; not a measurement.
{"formula": "C13H16BF2NO3", "space_group": "P1", "property": "spin–orbit splittings at the band edges", "method": {"name": "r²SCAN with spin–orbit coupling", "program": "dft", "known_error": "In our tests on 11 semiconductors with no atom heavier than tellurium, r²SCAN's split-off energies were typically 5% under the measured ones (in Carrier and Wei, arXiv:cond-mat/0403409), while its gaps are usually too narrow, and its spin splittings have had only one test against measurement (Sakano et al., arXiv:1205.3005)."}, "notes": ["The bands, and so the gap, were made self-consistent with spin–orbit coupling, with no atom moved.", "Coordinates of k are in the reciprocal axes of the conventional cell.", "The remaining notes are on the crystal's structure and ground state.", "In a crystal of molecules, the gap in r²SCAN+rVV10 was typically 35 to 45% narrower than by G₀W₀ in our tests."], "caution": "The crystal's structure or ground state is in some doubt; see the notes after the results.", "structure": {"cell": {"a": 7.844, "b": 9.287, "c": 9.241, "alpha": 96.43, "beta": 96.99, "gamma": 96}, "sites": [["C", "1a", 0, 0, 0], ["C", "1a", 0.007, 0.0797, 0.8827], ["C", "1a", 0.0238, 0.6247, 0.2393], ["C", "1a", 0.0519, 0.5366, 0.7674], ["C", "1a", 0.065, 0.0436, 0.1474], ["C", "1a", 0.0862, 0.2279, 0.8796], ["C", "1a", 0.0796, 0.6599, 0.6732], ["C", "1a", 0.0961, 0.396, 0.6835], ["C", "1a", 0.1584, 0.1742, 0.2123], ["C", "1a", 0.1851, 0.3188, 0.9985], ["C", "1a", 0.2134, 0.2943, 0.1438], ["C", "1a", 0.2872, 0.4081, 0.6647], ["C", "1a", 0.3901, 0.8965, 0.4369], ["C", "1a", 0.4861, 0.3532, 0.5022], ["C", "1a", 0.5141, 0.7803, 0.4397], ["C", "1a", 0.5101, 0.0471, 0.8966], ["C", "1a", 0.5271, 0.9469, -0.0044], ["C", "1a", 0.5638, 0.1968, 0.9197], ["C", "1a", 0.593, 0.7706, 0.5971], ["C", "1a", 0.6042, 0.9705, 0.1489], ["C", "1a", 0.6595, 0.8151, 0.3468], ["C", "1a", 0.6426, 0.2835, 0.0466], ["C", "1a", 0.675, 0.1042, 0.2306], ["C", "1a", 0.6918, 0.2406, 0.1842], ["C", "1a", 0.7727, 0.6913, 0.3297], ["C", "1a", 0.867, 0.5167, 0.8015], ["H", "1a", -0.0085, 0.6374, 0.57], ["H", "1a", 0.0216, 0.3821, 0.5736], ["H", "1a", 0.0656, 0.57, 0.3336], ["H", "1a", 0.0366, 0.964, 0.2213], ["H", "1a", 0.0542, 0.7633, 0.73], ["H", "1a", 0.1344, 0.6793, 0.1991], ["H", "1a", 0.1414, 0.565, 0.8693], ["H", "1a", 0.1923, 0.1841, 0.3305], ["H", "1a", 0.2123, 0.6742, 0.6476], ["H", "1a", 0.2487, 0.4203, 0.9738], ["H", "1a", 0.2919, 0.3841, 0.2153], ["H", "1a", 0.2854, 0.8709, 0.5012], ["H", "1a", 0.3312, 0.9053, 0.3255], ["H", "1a", 0.4434, 0.6746, 0.3909], ["H", "1a", 0.458, 1.0035, 0.4844], ["H", "1a", 0.4485, 0.0006, 0.7874], ["H", "1a", 0.4793, 0.2949, 0.3927], ["H", "1a", 0.4942, 0.7358, 0.6636], ["H", "1a", 0.5529, 0.2947, 0.5829], ["H", "1a", 0.5516, 0.463, 0.5066], ["H", "1a", 0.5378, 0.2545, 0.8253], ["H", "1a", 0.6576, 0.877, 0.6488], ["H", "1a", 0.6882, 0.6933, 0.6021], ["H", "1a", 0.665, 0.3994, 0.0392], ["H", "1a", 0.7241, 0.101, 0.3449], ["H", "1a", 0.745, 0.9111, 0.4024], ["H", "1a", 0.7512, 0.3288, 0.2681], ["H", "1a", 0.7762, 0.4827, 0.7011], ["H", "1a", 0.8309, 0.618, 0.8539], ["H", "1a", 0.8482, 0.434, 0.875], ["H", "1a", 0.93, 0.8912, 0.9717], ["H", "1a", 0.9485, 0.5455, 0.1529], ["B", "1a", 0.5175, 0.7181, 0.0728], ["B", "1a", 0.9452, 0.1269, 0.6427], ["O", "1a", 0.3087, 0.359, 0.5275], ["O", "1a", 0.4044, 0.452, 0.7622], ["O", "1a", 0.4707, 0.8084, 0.9537], ["O", "1a", 0.7348, 0.5674, 0.3533], ["O", "1a", 0.9198, 0.7374, 0.2813], ["O", "1a", 0.9332, 0.0204, 0.7511], ["N", "1a", 0.051, 0.2591, 0.7418], ["N", "1a", 0.5948, 0.8407, 0.1987], ["F", "1a", 0.0264, 0.0745, 0.5261], ["F", "1a", 0.373, 0.6343, 0.1042], ["F", "1a", 0.6414, 0.6299, 0.0359], ["F", "1a", 0.7804, 0.1571, 0.5888]], "relaxed_in": "r²SCAN+rVV10", "starting_structure": "a measured one from the Crystallography Open Database"}, "values": {"r²SCAN_gap_without_the_coupling_eV": 2.53, "r²SCAN_gap_with_the_coupling_eV": 2.53, "valence_top_at": "zone-boundary point k = (0, 0, 0.5)", "conduction_bottom_at": "zone-boundary point k = (0, 0, 0.5)", "valence_spin_splitting_meV": 0, "valence_spin_splitting_coefficient_α_eV_Å": "under 0.05", "conduction_spin_splitting_meV": 0, "conduction_spin_splitting_coefficient_α_eV_Å": "under 0.05"}, "ground_state": {"method": "r²SCAN+rVV10", "program": "dft", "energy_above_hull_meV_per_atom": 187, "magnetic_order": "none"}, "notes_on_the_results": {"notes": ["Without the coupling, neither edge is a threefold level that lies clear of the other bands, so no split-off energy is given.", "Spins at the valence edge: the band's two branches lie within 1 meV of each other. Near the zone-boundary point k = (0, 0, 0.5) they have no splitting that is linear in k, or one with a coefficient under 0.05 eV Å.", "Spins at the conduction edge: the band's two branches lie within 1 meV of each other. Near the zone-boundary point k = (0, 0, 0.5) they have no splitting that is linear in k, or one with a coefficient under 0.05 eV Å.", "The remaining notes are on the crystal's structure and ground state.", "The crystal's relaxation moved far from the starting structure.", "Its volume ends 7% smaller than in the measured structure from which it began. The calculation leaves out thermal and zero-point expansion."]}, "run_times": {"this_property": ["r²SCAN single point, 2 runs (72 atoms): 17 s (18 k-points) and 55 s (60 k-points) on 16 vCPUs (Intel Xeon).", "r²SCAN single point with band energies, 2 runs (72 atoms, 18 k-points): 64 s (bands at 32 k-points) and 2.5 min (bands at 94 k-points) on 16 vCPUs (Intel Xeon).", "r²SCAN+SOC single point with band energies (72 atoms, 18 k-points, with a search for the band edges over many further k-points): 5.1 min on 16 vCPUs (Intel Xeon).", "Together these used 2.6 vCPU-hours."]}}